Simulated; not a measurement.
{"formula": "Sr2PtTiO6", "space_group": "I4/m", "property": "spin–orbit splittings at the band edges", "method": {"name": "r²SCAN with spin–orbit coupling", "program": "dft", "known_error": "In our tests on 11 semiconductors with no atom heavier than tellurium, r²SCAN's split-off energies were typically 5% under the measured ones (in Carrier and Wei, arXiv:cond-mat/0403409), while its gaps are usually too narrow, and its spin splittings have had only one test against measurement (Sakano et al., arXiv:1205.3005)."}, "notes": ["The bands, and so the gap, were made self-consistent with spin–orbit coupling, with no atom moved.", "The crystal has an inversion, which with time reversal keeps every level twofold, so no band's spins are split.", "Coordinates of k are in the reciprocal axes of the conventional cell.", "The remaining notes are on the crystal's structure and ground state.", "In our tests on compounds of Rh, Ir, Pd, Pt or Au with oxygen or a halogen, the gap in r²SCAN was typically 30 to 50% narrower than HSE06's, which may itself be too wide.", "With spin–orbit coupling a gap in r²SCAN is usually too narrow, so it needn't be nearer the real one than the gap without."], "values": {"r²SCAN_gap_without_the_coupling_eV": 1.36, "r²SCAN_gap_with_the_coupling_eV": 1.25, "valence_top_at": "zone-boundary point k = (0, 0, 1)", "conduction_bottom_at": "Γ", "valence_spin_splitting_meV": 0, "valence_spin_splitting_coefficient_α_eV_Å": 0, "conduction_spin_splitting_meV": 0, "conduction_spin_splitting_coefficient_α_eV_Å": 0}, "structure": {"cell": {"a": 5.528, "c": 7.913}, "sites": [["Sr", "4d", 0, 0.5, 0.25], ["Pt", "2a", 0, 0, 0], ["Ti", "2b", 0, 0, 0.5], ["O", "4e", 0, 0, 0.2531], ["O", "8h", 0.2193, 0.2879, 0]], "relaxed_in": "r²SCAN", "starting_structure": "a calculated one, made by putting other elements into a structure from the Materials Project or the Crystallography Open Database and relaxing it with the learned potential PET-OMat"}, "ground_state": {"method": "r²SCAN", "program": "dft", "energy_above_hull_meV_per_atom": 0, "magnetic_order": "none"}, "notes_on_the_results": {"notes": ["Without the coupling, neither edge is a threefold level that lies clear of the other bands, so no split-off energy is given."]}, "run_times": {"this_property": ["r²SCAN+SOC single point with band energies (10 atoms, 4×4×4 k-mesh, with a search for the band edges over many further k-points): 8 s on 16 vCPUs (AMD EPYC)."]}}